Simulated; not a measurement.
{"formula": "CaMgPd", "space_group": "Pnma", "property": "Bader charges", "method": {"name": "r²SCAN, with Bader's analysis of the density", "program": "our DFT code", "known_error": "In our tests on over 100 crystals, our DFT code's and VASP's mean charges of an element differed by 0.01 e in the median, and by about 0.3 e at most, in perchlorates, where our DFT code's match a calculation with all the electrons."}, "notes": ["A Bader charge is not an oxidation state: in a salt it's usually smaller, and in an alloy it also counts how the atoms share the space.", "Our own script averages the atoms' charges, and gives any maximum of the density on a bond between two like atoms of a non-metal or metalloid to those atoms.", "Electrons between the atoms, as in an electride, count as an atom's unless the density has a maximum there."], "structure": {"cell": {"a": 7.339, "b": 4.309, "c": 8.48}, "sites": [["Ca", "4c", 0.0304, 0.25, 0.1758], ["Mg", "4c", 0.139, 0.25, 0.5615], ["Pd", "4c", 0.2709, 0.25, 0.8751]], "relaxed_in": "r²SCAN", "starting_structure": "a calculated one from the Materials Project"}, "values": {"mean_charges_e": {"Ca": 1.33, "Mg": 1.31, "Pd": -2.64}, "mean_basin_volumes_Å3": {"Ca": 15.0, "Mg": 9.1, "Pd": 42.9}}, "ground_state": {"method": "r²SCAN", "program": "our DFT code", "energy_above_hull_meV_per_atom": 0, "magnetic_order": "none"}, "run_times": {"this_property": ["Our DFT code, r²SCAN single point with Bader charges (12 atoms, 320 k-points): 32 s on 4 vCPUs (AMD EPYC)."]}}